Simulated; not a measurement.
{"formula": "ZnGeAsP", "space_group": "I2_12_12_1", "property": "piezoelectric response", "method": {"name": "r²SCAN, from the Berry phases and stresses of strained cells, the Born charges and the vibrations at Γ, at 0 K", "program": "dft", "known_error": "In our tests of r²SCAN on three crystals like wurtzite, d₃₃ was 2 to 20% from the measured one, and a soft crystal's coefficients, or those whose electrons' and atoms' parts largely cancel, can be much further off."}, "notes": ["The coefficients are the independent ones of one domain, in Voigt's notation, with x along a and y in the plane of a and b. e is for a held strain, and d for a free crystal.", "The remaining notes are on the crystal's structure and ground state.", "The gap in r²SCAN is typically 20 to 30% too narrow, by our tests."], "caution": "Some of these results are doubtful; see the notes after them.", "structure": {"cell": {"a": 5.535, "b": 5.574, "c": 10.973}, "sites": [["Zn", "4c", 0, 0.25, 0.1167], ["Ge", "4c", 0, 0.25, 0.6223], ["As", "4a", 0.7532, 0, 0.25], ["P", "4b", 0.25, 0.9919, 0]], "relaxed_in": "r²SCAN", "starting_structure": "a calculated one from the Materials Project"}, "values": {"largest_longitudinal_e_C_per_m2": 0.11, "largest_longitudinal_d_pC_per_N": 0.9, "largest_shear_d_pC_per_N": 2.1, "size_of_hydrostatic_d_pC_per_N": 0.0, "largest_longitudinal_g_mV_m_per_N": 7.3, "largest_thickness_coupling_k2_percent": 0.1, "largest_shear_thickness_coupling_k2_percent": 0.1, "largest_clamped_film_e31f_C_per_m2": 0.13, "largest_harvesting_figure_GPa": 0.1, "e_C_per_m2": {"e14": -0.07, "e25": -0.08, "e36": -0.13}, "d_pC_per_N": {"d14": -1.1, "d25": -1.3, "d36": -2.1}, "elastic_constants_GPa": {"C11": 121, "C12": 53.7, "C13": 54.9, "C22": 123, "C23": 54.8, "C33": 122, "C44": 63.9, "C55": 62.9, "C66": 62.8}}, "ground_state": {"method": "r²SCAN", "program": "dft", "energy_above_hull_meV_per_atom": 7, "magnetic_order": "none"}, "notes_on_the_results": {"notes": ["The longitudinal e is largest in size along (x, y, z) = (0.58, 0.58, 0.58), at −0.11 C/m². Of that, −0.71 comes from the electrons with the atoms held, and +0.60 from the atoms' shifts.", "A plate's most nearly longitudinal thickness vibration has a coupling k² of up to 0.1%, with the plate's normal along (x, y, z) = (0.58, 0.58, 0.58). Along it, the static permittivity with the cell held is 13.4, and the stiffness against stretching is 161 GPa. A shear thickness vibration's k² is up to 0.1%, with the normal along (x, y, z) = (0.00, 0.71, 0.70).", "In a film that its substrate holds in the plane, the transverse coefficient e₃₁,f, which is the charge on its faces for a stretch in the plane, is up to 0.13 C/m² in size, with the film's normal along c. The harvesting figure e₃₁,f²/ε is up to 0.1 GPa, with the normal along c, where the film's relative permittivity is 13.6.", "In size, the largest longitudinal d is 0.9 pC/N, along (x, y, z) = (0.58, 0.58, 0.58). The largest voltage coefficient g of a plate with electrodes on its faces, which is d over the free crystal's permittivity, both along its normal, is 7.3 mV m/N, along (x, y, z) = (0.58, 0.58, 0.57). The largest shear coefficient of any cut is 2.1 pC/N in size, with the field along c, and the shear in the plane normal to the field. The crystal isn't polar, so an equal pressure on all sides gives no polarisation.", "The electrons' and the atoms' parts largely cancel, so e and the figures that follow from it are rough."]}, "run_times": {"this_property": ["r²SCAN DFPT Γ-point phonons, permittivity and Born charges with their ground state (8 atoms, 128 k-points, 1,728-point k-mesh for the field's response in a reduced basis): 12 min on 16 vCPUs (AMD EPYC).", "r²SCAN single point with Berry-phase polarisation, 7 runs (8 atoms, 6×6×6 k-mesh): 30 to 61 s each on 4 vCPUs, summing to 4.8 min.", "Together these used 3.5 vCPU-hours."]}}